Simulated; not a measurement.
{"material": "CaZn2Al2", "structure_type": "space group I4/mmm", "space_group": "I4/mmm (139)", "method": "Plane-wave PAW DFT, on a perfect, fully ordered crystal. r²SCAN, PBEsol and RPBE each relaxed it at 0 K within its space group, and searched its primitive cell for a lower electronic or magnetic state. Each keeps its own lattice. The main method is r²SCAN, whose lattice and moments any further method takes, with no such search. Spin–orbit coupling is left out unless it's named. The linearised Boltzmann equation was solved with harmonic phonons and their couplings from density-functional perturbation theory. It leaves out thermal expansion, anharmonicity, defects, and scattering by other electrons or by spins. A mean resistivity is that of the mean conductivity. A mean free path is the Fermi surface's ρλ over the resistivity, unless it's weighted by the current.", "lab_check": "This method missed its lab check. At room temperature the main method differed from the measured phonon-limited resistivities of 10 compounds by a factor of 1.6 on average (7 too low). Studies of one compound can differ by 70%. It differed from 16 less certain values, most of which include defects' resistance, by a factor of 1.9 on average (15 too low).", "conventional_cell_by_method": {"r²SCAN": {"a_A": 4.1043, "c_A": 11.2719}, "PBEsol": {"a_A": 4.0759, "c_A": 11.2444}, "RPBE": {"a_A": 4.166, "c_A": 11.5787}}, "primitive_cell_in_r²SCAN": {"vectors_A": [[-2.0522, 2.0522, 5.6359], [2.0522, -2.0522, 5.6359], [2.0522, 2.0522, -5.6359]], "fractional_sites": [["Ca", 0.0, 0.0, 0.0], ["Zn", 0.3909, 0.3909, 0.0], ["Zn", 0.6091, 0.6091, 0.0], ["Al", 0.75, 0.25, 0.5], ["Al", 0.25, 0.75, 0.5]]}, "by_method": {"r²SCAN": {"resistivity_uohm_cm": {"295 K": {"along a": 7.75, "along c": 10.6, "mean": 8.5}, "373 K": {"along a": 10.1, "along c": 13.7, "mean": 11.1}, "673 K": {"along a": 18.8, "along c": 25.7, "mean": 20.7}}, "at_295_K": {"mean_free_path_nm": {"along a": 14.6, "along c": 12.0}, "current_weighted_mean_free_path_nm": {"along a": 15.8, "along c": 12.6}}, "on_the_0_K_Fermi_surface": {"electron_phonon_coupling": 0.323, "transport_coupling": {"along a": 0.304, "along c": 0.34}, "log_mean_phonon_meV": 19.2, "squared_plasma_energy_eV2": {"along a": 43.0, "along c": 35.6}}}, "PBEsol": {"resistivity_uohm_cm": {"295 K": {"along a": 7.55, "along c": 10.0, "mean": 8.22}, "373 K": {"along a": 9.81, "along c": 13.0, "mean": 10.7}, "673 K": {"along a": 18.3, "along c": 24.4, "mean": 20.0}}, "at_295_K": {"mean_free_path_nm": {"along a": 14.7, "along c": 12.1}, "current_weighted_mean_free_path_nm": {"along a": 15.8, "along c": 12.7}}, "on_the_0_K_Fermi_surface": {"electron_phonon_coupling": 0.307, "transport_coupling": {"along a": 0.287, "along c": 0.318}, "log_mean_phonon_meV": 18.6, "squared_plasma_energy_eV2": {"along a": 41.9, "along c": 35.3}}}, "RPBE": {"resistivity_uohm_cm": {"295 K": {"along a": 8.7, "along c": 12.1, "mean": 9.6}, "373 K": {"along a": 11.3, "along c": 15.7, "mean": 12.5}, "673 K": {"along a": 21.0, "along c": 29.5, "mean": 23.2}}, "at_295_K": {"mean_free_path_nm": {"along a": 13.3, "along c": 10.6}, "current_weighted_mean_free_path_nm": {"along a": 14.3, "along c": 11.2}}, "on_the_0_K_Fermi_surface": {"electron_phonon_coupling": 0.34, "transport_coupling": {"along a": 0.314, "along c": 0.35}, "log_mean_phonon_meV": 17.6, "squared_plasma_energy_eV2": {"along a": 40.1, "along c": 32.5}}}}, "mean_resistivity_at_295_K": {"range_across_methods_as_percent_of_their_mean": 16.0, "over_copper's_in_the_same_functional": {"r²SCAN": 5.13, "PBEsol": 5.07, "RPBE": 5.15}}, "convergence_in_r²SCAN_at_295_K": {"meshes": {"electrons": [20, 20, 20], "phonons": [4, 4, 4], "scattering": [16, 16, 16]}, "compared_with": {"electrons": [30, 30, 30], "phonons": [6, 6, 6], "scattering": [24, 24, 24]}, "largest_change_of_the_resistivity_along_an_axis_percent": 0.0}, "run_times": ["r²SCAN relaxation of the crystal, with a search for lower electronic states, in the DFT code (5 atoms): 265 s on 32 vCPUs (Intel Xeon).", "PBEsol relaxation of the crystal, with a search for lower electronic states, in the DFT code (5 atoms): 161 s on 32 vCPUs (Intel Xeon).", "RPBE relaxation of the crystal, with a search for lower electronic states, in the DFT code (5 atoms): 538 s on 32 vCPUs (Intel Xeon).", "r²SCAN phonons and phonon-limited resistivity, in the DFT code, 3 runs (5 atoms): 119 to 501 s each on one H100.", "PBEsol phonons and phonon-limited resistivity, in the DFT code, 2 runs (5 atoms): 78 to 82 s each on one H100.", "RPBE phonons and phonon-limited resistivity, in the DFT code, 2 runs (5 atoms): 91 to 144 s each on one H100."]}